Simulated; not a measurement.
{"material": "AlN with In on 12.5% of the cation sites and La on 12.5% of the cation sites, stress-free", "series": ["AlN with 6 X on cation sites and 6 La on cation sites, in a cell of 48 formula units, stress-free: the element X changes", "AlN with 6 In on cation sites and 6 X on cation sites, in a cell of 48 formula units, stress-free: the element X changes", "AlN with n In on cation sites and n La on cation sites, in a cell of 48 formula units, stress-free: the number n changes"], "method": "Plane-wave PAW DFT in our DFT code, with static nuclei, in a neutral periodic cell of 48 formula units, Al36In6La6N48. Structures were searched with the learned potential PET-MAD, which also proposed the steps, and relaxed on r²SCAN+rVV10's forces at the k-point (¼, ¼, ¼). Values in r²SCAN, PBEsol and LDA are each relaxed again in that functional, on its own lattice, and HSE06's are single points on the r²SCAN+rVV10 structures. Energies, gaps and charges are taken on four k-points that include Γ, after a search for lower electronic states, which also tries spin in the main method, and in the others if the gap is narrow. A gap is between the last filled and the first empty level there, a defect's included. The smooth cutoff is centred at 570 eV, or 510 eV in HSE06. The cell's size and c/a are free, and it keeps its hexagonal or cubic shape. The cations are in one fixed quasi-random arrangement. Coordinations are Hoppe's effective ones, with their weighted bond lengths. The layered structure is the wurtzite's own cell, relaxed with each column's mean buckling held at zero, so it needn't be a minimum. Rock salt and zinc blende have a quasi-random arrangement of their own. Two cells' levels are lined up by the mean electrostatic potential at their N atoms. There is no vibrational, surface or interface energy.", "known_errors": ["The checks against measurements give mean differences, for r²SCAN+rVV10 unless another method is named. Our marks were set beforehand. A value's is in brackets, and changes between compositions or stresses have to be within 50% of their size, with 80% going the right way.", "The lattice constant a, against AlScN and GaScN films: 0.8% off on 13 values (mark 1%); the changes are 31% off; 9 of 9 go the right way. This met our marks.", "The ratio c/a, against AlScN, AlBN, GaScN and ZnMgO films: 0.9% off on 20 values (mark 1.5%); the changes are 33% off; 12 of 12 go the right way. This met our marks.", "The HSE06 gap, against AlScN, AlBN, AlYN and ZnMgO films: 12% off on 13 values (mark 10%); the changes are 39% off; 7 of 8 go the right way. This missed our marks.", "The dopant's share past which rock salt is lower than wurtzite, against where it first appears in films: 33% off on 4 values (mark 25%). This missed our marks. It's 49% against 35 to 40% in AlScN, 37% against 58% in ZnMgO, and 19% against 30% in AlCrN.", "Other dopants weren't checked, nor the effects of vacancies or strain.", "VASP's r²SCAN+rVV10 differs by 1% on 7 energies (of 339 meV per formula unit on average).", "In undoped crystals, on 33 energies (of 350 meV per formula unit on average), the differences from the RPA are 3% for r²SCAN+rVV10, 5% for r²SCAN, 9% for PBEsol, 6% for LDA and 4% for HSE06.", "A doped cell's stress-free phases are searched twice, the second time harder. So a lower form may remain.", "Another quasi-random arrangement of the dopants changed 36 energies between phases by 5% on average, and 27 meV per formula unit at most."], "energy_over_the_wurtzite_phase_meV_per_formula_unit": {"layered hexagonal (held flat)": {"r²SCAN+rVV10": 306.6, "r²SCAN": 311.3, "PBEsol": 266.1, "LDA": 272.5, "HSE06": 303.6, "methods_agree_on_the_sign": "yes"}, "zinc blende": {"r²SCAN+rVV10": 49.4, "r²SCAN": 49.3, "PBEsol": 46.4, "LDA": 46.7, "HSE06": 53.1, "methods_agree_on_the_sign": "yes"}}, "lowest_of_these": {"r²SCAN+rVV10": "wurtzite", "r²SCAN": "wurtzite", "PBEsol": "wurtzite", "LDA": "wurtzite", "HSE06": "wurtzite"}, "changes": {"from": "AlN, stress-free", "the layered hexagonal (held flat) phase's energy over the wurtzite phase's, in meV per formula unit": {"r²SCAN+rVV10": 89.2, "r²SCAN": 83.9, "PBEsol": 81.4, "LDA": 91.3, "HSE06": 87.7, "methods_agree_on_the_sign": "yes"}, "the zinc blende phase's energy over the wurtzite phase's, in meV per formula unit": {"r²SCAN+rVV10": 1.5, "r²SCAN": 1.0, "PBEsol": 1.9, "LDA": 1.6, "HSE06": 0.8, "methods_agree_on_the_sign": "too close to tell"}, "the wurtzite phase's gap, in eV": {"r²SCAN+rVV10": -2.38, "r²SCAN": -2.37, "PBEsol": -2.09, "LDA": -2.28, "HSE06": -2.32, "methods_agree_on_the_sign": "yes"}, "the wurtzite phase's last filled and first empty levels, in eV": {"HSE06": [0.73, -1.59]}}, "phases": {"wurtzite": {"search": "PET-MAD relaxed 51 starts, of which 51 kept this phase, and r²SCAN+rVV10 refined 2.", "r²SCAN+rVV10": {"a_A": 3.261, "c_A": 5.212, "c_over_a": 1.598, "mean_u": 0.3829, "least_and_most_buckling_of_a_column_A": [0.27, 0.75], "volume_per_cation_site_A3": 24.01, "by_element": {"Al": {"coordination": 4.0, "bond_A": 1.914, "bader_charge_e": 2.49}, "La": {"coordination": 3.9, "bond_A": 2.33, "bader_charge_e": 1.8}, "In": {"coordination": 4.0, "bond_A": 2.149, "bader_charge_e": 1.54}, "N": {"coordination": 3.5, "bond_A": 1.936, "bader_charge_e": -2.28}}}, "r²SCAN": {"a_A": 3.267, "c_A": 5.222}, "PBEsol": {"a_A": 3.265, "c_A": 5.214}, "LDA": {"a_A": 3.239, "c_A": 5.174}, "gap_eV": {"r²SCAN+rVV10": 2.51, "r²SCAN": 2.53, "PBEsol": 2.02, "LDA": 2.14, "HSE06": 3.31}}, "layered hexagonal (held flat)": {"r²SCAN+rVV10": {"a_A": 3.44, "c_A": 4.588, "c_over_a": 1.334, "mean_u": 0.5, "least_and_most_buckling_of_a_column_A": [0.0, 0.0], "volume_per_cation_site_A3": 23.51, "by_element": {"Al": {"coordination": 3.9, "bond_A": 1.936, "bader_charge_e": 2.5}, "La": {"coordination": 4.4, "bond_A": 2.353, "bader_charge_e": 1.8}, "In": {"coordination": 4.5, "bond_A": 2.179, "bader_charge_e": 1.59}, "N": {"coordination": 3.5, "bond_A": 1.959, "bader_charge_e": -2.29}}}, "r²SCAN": {"a_A": 3.442, "c_A": 4.616}, "PBEsol": {"a_A": 3.457, "c_A": 4.536}, "LDA": {"a_A": 3.43, "c_A": 4.494}, "gap_eV": {"r²SCAN+rVV10": 1.93, "r²SCAN": 1.91, "PBEsol": 1.59, "LDA": 1.73, "HSE06": 2.61}, "last_filled_and_first_empty_levels'_shifts_from_the_wurtzite_phase_eV": {"HSE06": [0.8, 0.1]}}, "rock salt": {"search": "PET-MAD relaxed 67 starts, of which 60 kept this phase, and r²SCAN+rVV10 refined 4.", "not_found": "In r²SCAN+rVV10 it distorted past our own limit of 0.40 Å rms. It ended 0.41 Å rms from that lattice's sites. That end lies at +477.0 meV per formula unit from the wurtzite phase."}, "zinc blende": {"search": "PET-MAD relaxed 51 starts, of which 51 kept this phase, and r²SCAN+rVV10 refined 2.", "r²SCAN+rVV10": {"a_A": 4.584, "volume_per_cation_site_A3": 24.09, "by_element": {"Al": {"coordination": 3.9, "bond_A": 1.914, "bader_charge_e": 2.48}, "La": {"coordination": 4.0, "bond_A": 2.332, "bader_charge_e": 1.8}, "In": {"coordination": 4.0, "bond_A": 2.141, "bader_charge_e": 1.48}, "N": {"coordination": 3.5, "bond_A": 1.936, "bader_charge_e": -2.27}}}, "r²SCAN": {"a_A": 4.593}, "PBEsol": {"a_A": 4.589}, "LDA": {"a_A": 4.552}, "gap_eV": {"r²SCAN+rVV10": 2.33, "r²SCAN": 2.35, "PBEsol": 1.82, "LDA": 1.93, "HSE06": 3.14}, "last_filled_and_first_empty_levels'_shifts_from_the_wurtzite_phase_eV": {"HSE06": [0.04, -0.13]}}}, "r²SCAN+rVV10_structure_of_the_wurtzite_phase": {"cell_A": [[9.784, 0.0, 0.0], [0.0, 11.298, 0.0], [0.0, 0.0, 10.425]], "fractional_positions": {"Al": "0.9993 0.0113 0.9938; 0.1562 0.2523 0.0009; 0.9957 0.1569 0.2450; 0.1628 0.4069 0.2358; 0.9891 0.0039 0.5010; 0.1430 0.2513 0.4928; 0.9946 0.1689 0.7480; 0.1515 0.4130 0.7581; 0.9969 0.4987 0.9907; 0.0090 0.6749 0.2597; 0.1604 0.9278 0.2662; 0.9884 0.4969 0.5070; 0.1554 0.7624 0.5075; 0.9862 0.6631 0.7420; 0.1562 0.9261 0.7437; 0.3243 0.1733 0.2653; 0.5050 0.3996 0.2590; 0.5133 0.2455 0.4796; 0.3320 0.4905 0.9981; 0.5019 0.7534 0.9916; 0.5038 0.9276 0.2571; 0.5074 0.7581 0.5189; 0.5067 0.9180 0.7472; 0.8400 0.2416 0.9877; 0.6769 0.1504 0.2665; 0.6780 0.9938 0.5001; 0.8335 0.2487 0.5099; 0.6789 0.1584 0.7351; 0.8378 0.4156 0.7498; 0.6639 0.5058 0.9883; 0.8341 0.7473 0.9876; 0.8489 0.9172 0.2489; 0.6755 0.5023 0.5172; 0.8324 0.7506 0.5097; 0.6754 0.6727 0.7529; 0.8395 0.9168 0.7455", "La": "0.1367 0.7580 0.0017; 0.5211 0.2548 0.0177; 0.3407 0.6605 0.2477; 0.3195 0.4925 0.4963; 0.8449 0.4078 0.2471; 0.6741 0.6743 0.2452", "In": "0.3318 0.0052 0.0072; 0.3351 0.0011 0.4946; 0.3271 0.1692 0.7398; 0.5068 0.4109 0.7414; 0.3291 0.6735 0.7527; 0.6793 0.9906 0.0003", "N": "0.0053 0.0008 0.1844; 0.1533 0.2433 0.1874; 0.9881 0.1633 0.4334; 0.1183 0.4042 0.4149; 0.9936 0.0084 0.6843; 0.1423 0.2596 0.6784; 0.0015 0.1709 0.9336; 0.1582 0.4141 0.9414; 0.0366 0.5267 0.1700; 0.1568 0.7704 0.2289; 0.9927 0.6626 0.4464; 0.1430 0.9216 0.4465; 0.0002 0.4997 0.6899; 0.1389 0.7617 0.6969; 0.9628 0.6443 0.9166; 0.1525 0.9453 0.9208; 0.3307 0.0080 0.2222; 0.5071 0.2315 0.2467; 0.3207 0.1920 0.4466; 0.5341 0.4117 0.4385; 0.3337 0.9821 0.6977; 0.5198 0.2348 0.6681; 0.3157 0.1836 0.9444; 0.5005 0.4397 0.9362; 0.3387 0.4505 0.1841; 0.5000 0.7875 0.1669; 0.3318 0.7011 0.4798; 0.5220 0.9113 0.4387; 0.3111 0.4891 0.7107; 0.5187 0.7574 0.6993; 0.3461 0.6567 0.9681; 0.4997 0.9090 0.9259; 0.6757 0.9930 0.2086; 0.8278 0.2155 0.1726; 0.6818 0.1574 0.4481; 0.8286 0.4143 0.4720; 0.6738 0.9940 0.6852; 0.8361 0.2512 0.6909; 0.6976 0.1583 0.9122; 0.8309 0.4099 0.9450; 0.6393 0.4813 0.1665; 0.8714 0.7631 0.1697; 0.6660 0.6664 0.4715; 0.8374 0.9098 0.4376; 0.6868 0.5114 0.6990; 0.8335 0.7552 0.6902; 0.6675 0.6725 0.9444; 0.8596 0.9058 0.9289"}}, "run_times": ["one phase's search with PET-MAD, and its r²SCAN+rVV10 relaxations in our DFT code, 6 runs (96 atoms): 110 to 756 s each on 8 vCPUs (AMD EPYC, AMD EPYC 9755, Intel Xeon).", "one route's r²SCAN+rVV10 relaxations and elastic bands in our DFT code, with starts and steps from PET-MAD (96 atoms): 855 s on 8 vCPUs (AMD EPYC 9755).", "r²SCAN+rVV10 single points in our DFT code, with a search for lower electronic states and Bader charges (96 atoms): 608 s on 8 vCPUs (AMD EPYC 9755).", "the phases, bands and saddle relaxed again in r²SCAN, in our DFT code, with steps from PET-MAD (96 atoms): 524 s on 8 vCPUs (AMD EPYC 9755).", "r²SCAN single points in our DFT code, with a search for lower electronic states (96 atoms): 88 s on 8 vCPUs (AMD EPYC 9755).", "the phases, bands and saddle relaxed again in PBEsol, in our DFT code, with steps from PET-MAD (96 atoms): 537 s on 8 vCPUs (AMD EPYC 9755).", "PBEsol single points in our DFT code, with a search for lower electronic states (96 atoms): 75 s on 8 vCPUs (AMD EPYC 9755).", "the phases, bands and saddle relaxed again in LDA, in our DFT code, with steps from PET-MAD (96 atoms): 709 s on 8 vCPUs (AMD EPYC 9755).", "LDA single points in our DFT code, with a search for lower electronic states (96 atoms): 64 s on 8 vCPUs (AMD EPYC 9755).", "HSE06 single points in our DFT code, with a search for lower electronic states (96 atoms): 33 s on one H100."]}